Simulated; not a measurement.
{"formula": "Zn4Se3S", "space_group": "R3m", "property": "Seebeck coefficient against doping and temperature", "of": {"carriers": "electrons"}, "method": {"name": "Boltzmann equation at a constant relaxation time, on r²SCAN's bands with spin–orbit coupling", "program": "The DFT code and BoltzTraP2 26.3.1", "known_error": "In our only tests with gaps over 1 eV in r²SCAN, on three oxides and TiCoSb, whose gaps reach 2.2 eV, it fell short of all 14 measured coefficients, typically by a third. Our checks add no k-points between the lines that a note describes, so a value can occasionally be off by several times what they show, above all where many bands cross near an edge, as in a supercell."}, "notes": ["Each mass is that of one parabolic band with as many electrons and the same conductivity or Seebeck coefficient.", "The values without an axis are for grains of all orientations side by side.", "While one sign of carrier conducts, the coefficient depends on how the relaxation time changes with energy, and not on its length. The second set of values has scattering in proportion to the density of states, which in doped crystals missed measurements by more, nearly always falling short, and sometimes had the wrong sign.", "The highest power factor is sought among the dopings of 10¹⁷ to 10²¹ per cm³ that give the coefficient the carriers' own sign, and leave the Fermi level within 0.5 eV of the gap.", "Doping only moves the Fermi level in the static crystal's bands, which is crude at 10²¹ per cm³. Phonon drag and polarons are left out, and whether the crystal can be so doped or so heated isn't calculated.", "The remaining notes are on the crystal's structure and ground state.", "The gap in r²SCAN is typically 20 to 30% too narrow, by our tests."], "caution": "Some of these results are doubtful; see the notes after them.", "values": {"net_doping_per_cm3": [1e+18, 1e+19, 1e+20, 1e+21], "seebeck_coefficient_microvolt_per_K": {"300 K": [-251, -92, -25, null], "600 K": [-341, -160, -49, null], "900 K": [-397, -209, -72, null]}, "seebeck_coefficient_with_scattering_by_density_of_states_microvolt_per_K": {"300 K": [-204, -58, -6, null], "600 K": [-288, -111, -14, null], "900 K": [-338, -152, -25, null]}, "seebeck_coefficient_by_axis_microvolt_per_K": {"a": {"300 K": [-251, -92, -25, null], "600 K": [-342, -160, -50, null], "900 K": [-398, -210, -75, null]}, "c": {"300 K": [-251, -92, -24, null], "600 K": [-341, -160, -46, null], "900 K": [-396, -207, -66, null]}}, "conductivity_over_relaxation_time_1e18_per_ohm_m_s": {"300 K": [0.18, 1.7, 12, null], "600 K": [0.17, 1.6, 12, null], "900 K": [0.16, 1.5, 12, null]}, "conductivity_over_relaxation_time_by_axis_1e18_per_ohm_m_s": {"a": {"300 K": [0.18, 1.7, 12, null], "600 K": [0.17, 1.6, 12, null], "900 K": [0.16, 1.5, 12, null]}, "c": {"300 K": [0.18, 1.7, 12, null], "600 K": [0.17, 1.6, 12, null], "900 K": [0.15, 1.5, 11, null]}}, "undoped_seebeck_coefficient_microvolt_per_K": {"900 K": -728}, "undoped_seebeck_coefficient_with_scattering_by_density_of_states_microvolt_per_K": {"900 K": -1007}, "undoped_seebeck_coefficient_by_axis_microvolt_per_K": {"a": {"900 K": -629}, "c": {"900 K": -960}}, "undoped_conductivity_over_relaxation_time_1e18_per_ohm_m_s": {"900 K": 5.7e-05}, "undoped_conductivity_over_relaxation_time_by_axis_1e18_per_ohm_m_s": {"a": {"900 K": 6e-05}, "c": {"900 K": 5e-05}}, "undoped_carriers_of_each_sign_per_cm3": {"900 K": 310000000000000.0}, "fermi_level_above_the_conduction_band_bottom_eV": {"300 K": [0.0, 0.1, 0.42, null], "600 K": [-0.07, 0.08, 0.42, null], "900 K": [-0.16, 0.04, 0.4, null]}, "conductivity_mass_in_electron_masses": {"300 K": [0.16, 0.17, 0.23, null], "600 K": [0.17, 0.18, 0.24, null], "900 K": [0.18, 0.19, 0.24, null]}, "seebeck_mass_in_electron_masses": {"300 K": [0.15, 0.15, 0.18, null], "600 K": [0.15, 0.16, 0.18, null], "900 K": [0.16, 0.16, 0.18, null]}, "highest_power_factor_over_relaxation_time_1e10_W_per_m_K2_s": {"300 K": 1.5, "600 K": 4.2, "900 K": 7.4}, "doping_at_that_power_factor_per_cm3": {"300 K": 5e+18, "600 K": 1e+19, "900 K": 3e+19}, "seebeck_coefficient_at_that_power_factor_microvolt_per_K": {"300 K": -132, "600 K": -137, "900 K": -139}, "gap_of_these_bands_eV": 1.79}, "structure": {"cell": {"a": 3.957, "c": 38.791}, "sites": [["Zn", "3a", 0, 0, 0], ["Zn", "3a", 0, 0, 0.2482], ["Zn", "3a", 0, 0, 0.4966], ["Zn", "3a", 0, 0, 0.7448], ["Se", "3a", 0, 0, 0.3114], ["Se", "3a", 0, 0, 0.5598], ["Se", "3a", 0, 0, 0.8081], ["S", "3a", 0, 0, 0.0602]], "relaxed_in": "r²SCAN", "starting_structure": "a calculated one from the Alexandria database"}, "ground_state": {"method": "r²SCAN", "program": "dft", "energy_above_hull_meV_per_atom": 9, "magnetic_order": "none"}, "notes_on_the_results": {"notes": ["The bands have a gap of 1.79 eV, against a gap of 1.91 eV without spin–orbit coupling.", "The sums count the calculated bands' states within 1.2 eV of the band edges, with BoltzTraP2's limit on the Fermi function's argument (fd._FD_XMAX) set to 60. For the second set, our script finds the mean squared velocity at each energy in bins of 0.005 meV, on up to eight randomly shifted k-meshes.", "BoltzTraP2 interpolated the bands from 660 k-points that symmetry leaves distinct, and misses further points near the edges by about 1 meV. The crystal's lattice planes lie up to 12.9 Å apart, so each k-point near a band edge was put on a line of 16 across the zone, at right angles to those planes. As a check, the sums were repeated with lines of half as many, and with a Fourier series that is smoother from one line to the next, each time with other random shifts. That changes the given tables of Seebeck coefficients and conductivities by 4% or less, with a coefficient's size taken as at least 86 μV/K and at most 500.", "The undoped values hang on the gap, and the coefficient above all on the assumption that electrons and holes have the same relaxation time. At 900 K they hold only for a perfect crystal, since a real one's defects can outnumber so few carriers. At 300 and 600 K so few carriers cross the gap that they aren't given.", "A null Seebeck coefficient at one doping is where the Fermi level would lie over 0.5 eV beyond the gap, which wasn't calculated."]}, "run_times": {"this_property": ["r²SCAN+SOC single point with band energies, 4 runs (8 atoms, 64 k-points): from 14 s (bands at 18 k-points) to 19 s (bands at 50 k-points) on 16 vCPUs (AMD EPYC), summing to 64 s.", "r²SCAN+SOC single point with band energies, 3 runs (8 atoms, 64 k-points, bands at 186 k-points): 4.6 to 8.4 min each on 4 vCPUs (Intel Xeon), summing to 20 min.", "BoltzTraP2, band interpolation and Boltzmann transport, 3 runs (8 atoms, 18 bands): from 48 s (344 irreducible k-points) to 57 s (660 irreducible k-points) on 4 vCPUs (Intel Xeon), summing to 2.6 min.", "Together these used 1.8 vCPU-hours."]}}